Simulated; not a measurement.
{"formula": "C12H15NO8S", "space_group": "P2_1", "property": "Bader charges", "method": {"name": "r²SCAN+rVV10, with Bader's analysis of the density", "program": "our DFT code", "known_error": "In our tests on over 100 crystals, our DFT code's and VASP's mean charges of an element differed by 0.01 e in the median, and by about 0.3 e at most, in perchlorates, where our DFT code's match a calculation with all the electrons."}, "notes": ["Sites are numbered by element in the order of the structure's list, and are given only where an element's atoms differ by 0.05 e or more.", "A Bader charge is not an oxidation state: in a salt it's usually smaller, and in an alloy it also counts how the atoms share the space.", "Our own script averages the atoms' charges, and gives any maximum of the density on a bond between two like atoms of a non-metal or metalloid to those atoms.", "The remaining notes are on the crystal's structure and ground state.", "In a crystal of molecules, the gap in r²SCAN+rVV10 was typically 35 to 45% narrower than by G₀W₀ in our tests."], "structure": {"cell": {"a": 10.225, "b": 6.283, "c": 10.751, "beta": 97.76}, "sites": [["C", "2a", 0.0162, 0.0146, 0.1233], ["C", "2a", 0.0188, 0.2381, 0.1738], ["C", "2a", 0.1155, 0.4661, 0.5612], ["C", "2a", 0.1559, 0.2425, 0.8681], ["C", "2a", 0.1973, 0.6165, 0.854], ["C", "2a", 0.2038, 0.2784, 0.7419], ["C", "2a", 0.2398, 0.5881, 0.6175], ["C", "2a", 0.2679, 0.5, 0.7508], ["C", "2a", 0.2755, 0.6042, 0.3347], ["C", "2a", 0.2819, 0.4305, 0.4334], ["C", "2a", 0.3071, 0.6926, 0.9567], ["C", "2a", 0.3573, 0.235, 0.4037], ["H", "2a", 0.0255, 0.5593, 0.538], ["H", "2a", 0.0516, 0.3519, 0.1075], ["H", "2a", 0.0833, 0.2461, 0.2631], ["H", "2a", 0.0717, 0.1362, 0.8621], ["H", "2a", 0.2297, 0.7611, 0.6128], ["H", "2a", 0.2177, 0.739, 0.361], ["H", "2a", 0.2349, 0.1846, 0.9379], ["H", "2a", 0.2288, 0.5463, 0.2439], ["H", "2a", 0.2682, 0.1532, 0.7144], ["H", "2a", 0.2859, 0.8446, 0.9976], ["H", "2a", 0.3295, 0.572, 0.0295], ["H", "2a", 0.3152, 0.1671, 0.3136], ["H", "2a", 0.3541, 0.1162, 0.4773], ["H", "2a", 0.3752, 0.658, 0.3249], ["H", "2a", 0.4598, 0.2758, 0.3984], ["O", "2a", 0.0893, 0.3126, 0.6518], ["O", "2a", 0.1098, 0.904, 0.1063], ["O", "2a", 0.1136, 0.7829, 0.8051], ["O", "2a", 0.15, 0.369, 0.4527], ["O", "2a", 0.3405, 0.511, 0.5518], ["O", "2a", 0.4063, 0.493, 0.7959], ["O", "2a", 0.4335, 0.8876, 0.793], ["O", "2a", 0.4301, 0.1634, 0.0507], ["N", "2a", 0.1138, 0.4558, 0.8993], ["S", "2a", 0.4458, 0.7068, 0.8752]], "relaxed_in": "r²SCAN+rVV10", "starting_structure": "a measured one from the Crystallography Open Database"}, "values": {"mean_charges_e": {"C": 0.54, "H": 0.07, "O": -1.2, "N": -1.22, "S": 3.22}, "charges_of_unlike_sites_e": {"C1": 1.53, "C2": 0.44, "C3": 1.01, "C4": 0.33, "C5": 0.92, "C6": 0.5, "C7": 0.53, "C8": 0.46, "C9": -0.01, "C10": 0.96, "C11": -0.17, "C12": -0.01, "H1": 0.09, "H2": 0.08, "H3": 0.12, "H4": 0.09, "H5": 0.07, "H6": 0.03, "H7": 0.09, "H8": 0.02, "H9": 0.1, "H10": 0.17, "H11": 0.11, "H12": 0.02, "H13": 0.02, "H14": 0.05, "H15": 0.07, "O1": -1.1, "O2": -1.24, "O3": -1.11, "O4": -1.12, "O5": -1.1, "O6": -1.19, "O7": -1.37, "O8": -1.38}, "mean_basin_volumes_Å3": {"C": 7.0, "H": 6.6, "O": 15.8, "N": 10.8, "S": 5.5}}, "ground_state": {"method": "r²SCAN+rVV10", "program": "our DFT code", "energy_above_hull_meV_per_atom": 269, "magnetic_order": "none"}, "notes_on_the_results": {"notes": ["The basins leave out 5% of the cell, where the density is under 0.001 electrons per bohr³."]}, "run_times": {"this_property": ["Our DFT code, r²SCAN+rVV10 single point with Bader charges (74 atoms, 54 k-points): 85 s on 16 vCPUs (Intel Xeon)."]}}